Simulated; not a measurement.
{"formula": "VFe4Au", "space_group": "F-43m", "property": "orbital make-up of the electronic states", "method": {"name": "r²SCAN, with Löwdin's projections of the states", "program": "our DFT code", "known_error": "In our tests on 61 crystals, our DFT code and VASP agreed within 0.05 eV on a centre and 1 point on a share nine times in ten, but another choice of orbitals often changes a share by 10 to 60% of itself, and typically moves a centre by 0.1 eV, or by 0.3 for an early metal's d and 0.7 for a metal's p."}, "notes": ["Our DFT code projects the states on free atoms' orbitals, made orthogonal by Löwdin's method, and our own script averages over energy, so counts and shares are approximate.", "A shell's centre is the mean energy of the middle 80% of its filled states, over all its element's atoms, and its marks are the means around their 10% and 90% points. Its count includes its share of the bonds, so a formally empty shell has one too.", "Energies are from the Fermi level, and states are counted down to −12 eV, or −17 for V 3d. A shell may have gaps between its marks, so its centre is a mean and needn't be a level. Weight in a distant band can pull a mark far out, and the centre too.", "Densities of states are of both spins, and are converged to about 5%, except beside narrow peaks and in dips. Those at the Fermi level are averaged over about 0.1 eV, so beside a steep edge they take in its tail.", "The rest of the states lies in shells that aren't named, such as most elements' outer s, or in no orbital, as between the atoms. Most metals' empty p shells aren't projected on, so their neighbours' counts and shares take in part of that weight.", "These states are calculated without spin–orbit coupling, which would split Au 5d.", "The remaining notes are on the crystal's structure and ground state.", "r²SCAN puts the magnetic metals Cr, Fe and Co too low in energy beside many of their compounds, so one that has been made can seem unstable, most of all where that element is among its competing phases.", "r²SCAN can give a metal moments that are too large, or that the real one lacks, and can choose the wrong order."], "values": {"filled_shells": {"V 3d": {"electrons_per_atom": 3.9, "centre_eV": -1.82, "lower_mark_eV": -4.4, "upper_mark_eV": -0.5}, "Fe 3d": {"electrons_per_atom": 6.8, "centre_eV": -2.61, "lower_mark_eV": -4.8, "upper_mark_eV": -0.9}, "Au 5d": {"electrons_per_atom": 9.6, "centre_eV": -5.33, "lower_mark_eV": -6.1, "upper_mark_eV": -2.8}}, "states_at_the_fermi_level_per_eV_per_atom": 0.68, "mean_states_per_eV_per_atom_in_ranges_from_the_fermi_level": {"−1.5 to 0 eV": 0.98, "−0.3 to 0 eV": 0.57, "0 to 0.3 eV": 0.56, "0 to 1.5 eV": 0.7}, "shares_at_the_fermi_level_percent": {"Fe 3d": 67, "V 3d": 16, "Au 5d": 3, "the rest": 14}, "states_at_the_fermi_level_per_eV_per_atom_of_its_element": {"V 3d": 0.64, "Fe 3d": 0.68, "Au 5d": 0.14}}, "structure": {"cell": {"a": 6.817}, "sites": [["V", "4a", 0, 0, 0], ["Fe", "16e", 0.6259, 0.6259, 0.6259], ["Au", "4c", 0.25, 0.25, 0.25]], "relaxed_in": "r²SCAN", "starting_structure": "a calculated one from the Alexandria database"}, "ground_state": {"method": "r²SCAN", "program": "our DFT code", "energy_above_hull_meV_per_atom": 79, "magnetic_order": "ferrimagnetic"}, "notes_on_the_results": {"notes": ["Within 1.5 eV of the Fermi level the density of states, per eV and atom and averaged over about 0.1 eV, is highest (1.49) at −1.40 eV. Within 1.5 eV of the Fermi level it is lowest (0.31) at +0.35 eV."]}, "run_times": {"this_property": ["Our DFT code, r²SCAN single point with density of states (6 atoms, 9×9×9 k-mesh, 17×17×17 k-mesh for the density of states, spin-polarised): 2.2 min on 4 vCPUs (Intel Xeon)."]}}